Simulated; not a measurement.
{"formula": "BiGeSbO6", "space_group": "P-31c", "property": "refractive index and optical absorption", "method": {"name": "r²SCAN by independent particles, moved to HSE06's gap, without excitons, local fields, phonons or spin–orbit coupling", "program": "dft", "known_error": "In our tests on 54 crystals with direct gaps over 1.2 eV, it missed the refractive index measured below the gap by 3% on average, while Abbe numbers were about a quarter too high, and absorption near the edge was often only half the measured."}, "notes": ["If p, d or f levels of Bi and Sb form a band edge, spin–orbit coupling mixes them, which can shrink the spread between polarisations.", "The onsets share the error of HSE06's gap. In our tests on 56 compounds of Tl, Pb or Bi, HSE06 without spin–orbit coupling missed the measured gap by 0.5 eV on average, and was usually too wide.", "The remaining notes are on the crystal's structure and ground state.", "With spin–orbit coupling a gap in r²SCAN is usually too narrow, so it needn't be nearer the real one than the gap without."], "caution": "Some of these results are doubtful; see the notes after them.", "structure": {"cell": {"a": 5.139, "c": 10.026}, "sites": [["Bi", "2b", 0, 0, 0], ["Ge", "2c", "1/3", "2/3", 0.25], ["Sb", "2d", "2/3", "1/3", 0.25], ["O", "12i", 0.0121, 0.378, 0.1433]], "relaxed_in": "r²SCAN", "starting_structure": "a calculated one from the Alexandria database"}, "values": {"refractive_index_at_long_wavelengths": 2.09, "electronic_permittivity": 4.37, "refractive_index_at_589_nm": 2.15, "birefringence_at_long_wavelengths": 0.002, "birefringence_at_589_nm": 0.003, "abbe_number": 26, "onset_of_direct_absorption_at_1_per_μm_eV": 4.21, "onset_above_band_gap_eV": 0.48, "onset_of_direct_absorption_at_10_per_μm_eV": 4.72, "direct_absorption_at_589_nm_per_μm": 0, "efficiency_of_an_ideal_solar_cell_0.5_μm_thick_by_direct_absorption_percent": 0.0}, "ground_state": {"method": "r²SCAN", "program": "dft", "energy_above_hull_meV_per_atom": 3, "magnetic_order": "none"}, "notes_on_the_results": {"notes": ["Every transition is moved up by 0.73 eV, which makes the least direct gap 4.17 eV, as in HSE06. The band gap in HSE06 is 3.73 eV, and without phonons nothing is absorbed between the two.", "The transition across r²SCAN's least direct gap, at Γ, is allowed: its Kane energy 2|p|²/m is 2.50 eV, as a mean over polarisations (0.00 across c and 7.5 along c).", "Some polarisation reaches 1 per μm at 4.17 eV, and at 4.53 eV all of them do, a spread of 0.36 eV. By axis, it is first reached at 4.53 eV across c and 4.17 eV along c.", "Up to 11 eV, the mean ε₂, smoothed, has peaks of 6.1 at 6.8 eV and 3.9 at 8.4 eV.", "Spin–orbit coupling, which is left out, narrows the least direct gap by 0.67 eV, and may move the onsets by as much. A solar cell's efficiency could be far from this one.", "The remaining notes are on the crystal's structure and ground state.", "Without spin–orbit coupling, a wide gap in r²SCAN of an oxide of Bi is typically within about 10% of the measured edge of absorption."]}, "run_times": {"this_property": ["HSE06 single point with band energies (18 atoms, 32 k-points, bands at 4 k-points): 29 s on 16 vCPUs (AMD EPYC).", "r²SCAN single point with independent-particle optics, 2 runs (18 atoms, 75 k-points): 14 s (1 k-point for the optics, 28 empty bands) and 4.3 min (52 empty bands) on 4 vCPUs (AMD EPYC).", "Together these used 26 vCPU-minutes."]}}